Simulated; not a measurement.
{"step": "CH3N(CH3)CH2CH(O)N(CH3)CH3* → CH3N(CH3)CH(O)CHN(CH3)CH3* + H*", "face": "Co(0001)", "about": "Part of a network of reactions for the thermal atomic layer deposition of Co on itself. The slab was cut from the crystal at rev-vdW-DF2's lattice (a = 2.478, c = 4.003 Å), and is 6.0 Å thick, with its lowest 50% of atoms held. It's a magnet in rev-vdW-DF2, with up to 1.7 μB on an atom, and the learned potentials that proposed its structures take no spin. In rev-vdW-DF2's tests of this slab with Cl, CO and an adatom, a finer k-mesh than the energies' moved an energy of adsorption by up to 0.02 eV (1.2%), a wider cell (where the site was the same) by 0.01 eV (0.7%), and more held layers by 0.02 eV (0.9%), where the percentages are of those energies' mean size. r²SCAN+rVV10 makes the clean slab a stronger magnet than rev-vdW-DF2 does (1.80 μB an atom against 1.67), and can stand apart on it: counted from CH₄ and H₂, it puts a C atom 0.67 eV higher, against at most 0.13 on the pure metals without spin.", "method": "Plane-wave PAW DFT in our DFT code. rev-vdW-DF2 made the structures and vibrations, from starts that learned potentials proposed, and r²SCAN+rVV10, optB88-vdW and RPBE are single points on those structures. optB88-vdW is close kin to rev-vdW-DF2, so their agreement shows little, and RPBE has no dispersion, so it binds large fragments too weakly. A star marks what is adsorbed. Each fragment is alone in its cell on a clean face, where a film that grows is crowded and rough. Energies are electronic, with no zero-point energy unless they say so. The slab is Co64, with its lowest 32 atoms held, in a cell of 0.85 nm² by 25 Å, with a dipole correction. Its k-mesh is 2×2 shifted for structures and 3×3 shifted for energies, which are extrapolated from a Gaussian smearing of 0.2 eV. Each energy had a search for lower electronic states. rev-vdW-DF2's also tested for a magnet, and the other methods have spin only where it found one. Wavenumbers are with the slab held still, so by the reduced mass the stretch of a bond to one of its atoms is too low, by up to about half where that atom is much the lighter. Reactants and products are each at their lowest found, and apart, from runs that aren't among those timed here. Atoms count as bonded within 1.22 times the sum of their covalent radii plus 0.1 Å, and hollows of different stacking aren't told apart.", "search": "The learned potential PET-MAD began 18 scans and 40 guesses with the bonds half made, and refined the lowest, which it also tried at 24 other places. Another learned potential climbed from 32 copies of the lowest tops. DFT tried 2 of the lowest paths, and a lower one may exist. Moves between sites and conformers are taken to be faster than the step. One calculator jumped between all these structures, which is the likely cause of any warning on its trajectory's energy.", "known_errors": ["Against 15 barriers of small molecules on Ru, Rh, Ir and NiAl, derived from measurements (three are those of functionals that match molecular beams, one of them RPBE), the mean absolute error was 0.41 eV (46% of the mean size) in rev-vdW-DF2, 0.50 (55%) in r²SCAN+rVV10, 0.35 (39%) in optB88-vdW and 0.16 (18%) in RPBE. On average rev-vdW-DF2 put the 7 from the gas 0.56 eV (77%) too low, the 5 splittings on the surface 0.29 eV (31%) too low and the 3 recombinations 0.28 eV (22%) too high. In rev-vdW-DF2, 29 differences between them of over 0.2 eV (0.87 on average) were 58% off, and 86% had the right sign. So rev-vdW-DF2 missed our pass mark (0.2 eV and 25%, with differences under 50% off and 85% right in sign). RPBE met it. Trends between faces are barely tested. No measured case had a halogen, a precursor or a large ligand, or was on Mo or a silicide.", "A random 162 steps were searched again on PET-MAD alone, about three times as hard and from another seed. In rev-vdW-DF2 its top was over 0.1 eV lower (about 14% of a typical barrier) in 24, and that much higher in 11. Only 10 of the lower ones were converged saddles that lead to the products, and those were at most 0.5 eV lower.", "As a test of the program alone, VASP made r²SCAN+rVV10 single points on the same structures for 1099 steps of smaller fragments without spin. Its barriers differed from our DFT code's by a mean 0.004 eV (0.6% of their mean size), and by at most 0.03."], "outcome": "The top is a saddle that was converged on DFT's forces, with a negative curvature along its mode. DFT relaxations from its two sides gave the structures before and after it. Those could stop at 0.05 eV/Å, so either may be a shelf and no true minimum.", "top_above_the_reactants_eV": {"rev-vdW-DF2": 1.06, "r²SCAN+rVV10": 1.32, "optB88-vdW": 1.19, "RPBE": 1.59, "range": "0.53 eV, 41% of their mean size (0.26 eV without RPBE)"}, "reaction_energy_eV": {"rev-vdW-DF2": 0.18, "r²SCAN+rVV10": 0.32, "optB88-vdW": 0.3, "RPBE": 0.74, "range": "0.56 eV, 145% of their mean size (0.14 eV without RPBE)", "signs": "agree"}, "rates": {"about": "By transition-state theory, at kT/h over the highest in free energy of the top and the two sides, with no tunnelling, diffusion or count of equivalent paths. Where two fragments meet, a constant is per site, and is to be multiplied by both coverages. The adsorbate's atoms vibrate harmonically on a rigid slab, with imaginary modes and those under 50 cm⁻¹ raised to that, which understates the entropy of what is loosely bound.", "°C": [200, 300, 400], "forward": {"rev-vdW-DF2_zero_point_change_to_the_top_eV": -0.15, "rev-vdW-DF2_prefactor_over_the_top_at_300_°C_per_s": "6.3e+11", "log10_rate_constant_per_s": {"rev-vdW-DF2": [2.1, 3.8, 5.0], "r²SCAN+rVV10": [-0.6, 1.6, 3.1], "optB88-vdW": [0.7, 2.7, 4.1], "RPBE": [-3.5, -0.8, 1.1], "range": [5.6, 4.6, 3.9], "range_without_RPBE": [2.7, 2.2, 1.9]}}, "backward": {"rev-vdW-DF2_zero_point_change_to_the_top_eV": -0.02, "rev-vdW-DF2_prefactor_over_the_top_at_300_°C_per_s": "9.2e+12", "log10_rate_constant_per_s": {"rev-vdW-DF2": [3.7, 5.4, 6.5], "r²SCAN+rVV10": [2.4, 4.3, 5.6], "optB88-vdW": [3.6, 5.3, 6.4], "RPBE": [4.0, 5.6, 6.8], "range": [1.6, 1.3, 1.2], "range_without_RPBE": [1.3, 1.1, 0.9]}}}, "in_rev-vdW-DF2": {"apart": {"CH3N(CH3)CH2CH(O)N(CH3)CH3*": "N to 1 Co; O to 3 Co", "CH3N(CH3)CH(O)CHN(CH3)CH3*": "N to 1 Co (×2); C to 1 Co; O to 1 Co", "H*": "H to 3 Co"}, "along_the_path": {"before": {"eV_against_the_top_on_the_structures_mesh": -0.69, "parting_C10–H11_Å": 1.11, "bonded": "N to 1 Co (×2); O to 1 Co"}, "top": {"eV_against_the_top_on_the_structures_mesh": 0.0, "parting_C10–H11_Å": 1.5, "bonded": "N to 1 Co (×2); C to 1 Co; H to 1 Co; O to 1 Co"}, "after": {"eV_against_the_top_on_the_structures_mesh": -0.71, "parting_C10–H11_Å": 2.46, "bonded": "N to 1 Co (×2); C to 1 Co; H to 3 Co; O to 2 Co"}}, "at_the_top": {"bonds_to_the_slab_Å": {"N5–Co(s)": [2.17], "C10–Co(s)": [2.2], "H11–Co(s)": [1.54], "O15–Co(s)": [1.9], "N16–Co(s)": [2.18]}, "own_bonds_Å": {"C1–N5": 1.49, "N5–C6": 1.48, "N5–C10": 1.5, "C10–C13": 1.55, "C13–O15": 1.37, "C13–N16": 1.51, "N16–C17": 1.48, "N16–C21": 1.48}, "bader_charge_e": -0.7, "bader_charges_e": {"C1": 0.27, "N5": -0.92, "C6": 0.28, "C10": 0.13, "C13": 0.86, "O15": -1.08, "N16": -0.91, "C17": 0.28, "C21": 0.28}, "work_function_eV": {"clean": 5.21, "with_it": 3.48}, "d_band_centre_of_the_bonded_atoms_when_clean_eV": -1.39, "moment_of_the_cell_μB": {"clean": 106.89, "with_it": 106.01}, "largest_move_of_a_slab_atom_Å": 0.14, "wavenumbers_cm-1": "985i 72 86 95 156 166 185 193 204 257 282 294 315 330 347 348 396 397 440 446 459 511 546 556 720 796 853 900 916 984 997 1000 1062 1073 1084 1117 1135 1145 1152 1176 1204 1210 1286 1291 1320 1369 1374 1397 1400 1404 1415 1421 1422 1431 1434 1444 1455 1835 2719 2846 2851 2866 2872 2882 2903 2960 2970 2992 2997 3005 3020 3060", "structure_Å": "C1 0.00 0.00 3.10; H2 0.21 0.26 4.15; H3 -0.88 0.55 2.75; H4 -0.18 -1.08 3.02; N5 1.18 0.31 2.24; C6 2.29 -0.51 2.76; H7 2.06 -1.58 2.64; H8 2.46 -0.28 3.83; H9 3.23 -0.29 2.21; C10 1.61 1.74 2.22; H11 2.85 1.79 1.36; H12 2.35 1.87 3.04; C13 0.47 2.74 2.53; H14 0.27 2.67 3.63; O15 -0.70 2.49 1.86; N16 0.89 4.16 2.29; C17 -0.12 5.05 2.91; H18 -1.12 4.77 2.55; H19 0.10 6.09 2.63; H20 -0.09 4.95 4.01; C21 2.19 4.48 2.92; H22 2.17 4.23 4.00; H23 3.01 3.92 2.43; H24 2.39 5.55 2.80; Co(s) 0.80 -0.06 0.13; Co(s) 2.02 2.09 0.09; Co(s) -0.51 2.12 0.02; Co(s) 0.83 4.31 0.12"}}, "run_times": ["a search for a fragment's poses with the learned potential PET-MAD (88 atoms): 1,223 s on 16 vCPUs (AMD EPYC).", "a search for a step's saddles with the learned potential PET-MAD (88 atoms): 2,093 s on 16 vCPUs (AMD EPYC).", "rev-vdW-DF2 search for a saddle and its ends in our DFT code, with the learned potential PET-MAD choosing the steps, 2 runs (88 atoms): 893 to 1,370 s each on 16 vCPUs (AMD EPYC).", "rev-vdW-DF2 relaxation of a slab in our DFT code (64 atoms): 82 s on 16 vCPUs (Intel Xeon).", "rev-vdW-DF2 single point on a slab in our DFT code, with a search for lower electronic states, 3 runs (64 to 88 atoms): 125 to 431 s each on 16 vCPUs (AMD EPYC, Intel Xeon).", "r²SCAN+rVV10 single point on a slab in our DFT code, with a search for lower electronic states, 2 runs (64 to 88 atoms): 301 to 478 s each on 16 vCPUs (AMD EPYC).", "optB88-vdW single point on a slab in our DFT code, with a search for lower electronic states, 2 runs (64 to 88 atoms): 136 to 205 s each on 16 vCPUs (AMD EPYC).", "RPBE single point on a slab in our DFT code, with a search for lower electronic states, 2 runs (64 to 88 atoms): 103 to 232 s each on 16 vCPUs (AMD EPYC, Intel Xeon).", "searches for saddles and their ends with a learned potential, and not DFT (88 atoms): 16 s on one shared H100.", "rev-vdW-DF2 force constants of an adsorbate by finite differences in our DFT code, 4 runs (88 atoms): 711 to 1,474 s each on 16 vCPUs (AMD EPYC, Intel Xeon)."]}